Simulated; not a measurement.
{"formula": "Dy2O3", "space_group": "Ia-3", "property": "a dopant's or impurity's charge states, levels and formation energy", "of": {"defect": "interstitial Mn"}, "series": ["Guests between the atoms in Dy2O3 (Ia-3)", "Mn between the atoms in different crystals"], "results": {"r²SCAN": {"method": {"name": "r²SCAN supercell at one k-point, searched from several starting structures in PBEsol, corrected for its size, and set against HSE06's band edges, with the energies of the states that are stable or nearly so from a larger supercell of 160 atoms", "program": "VASP 6.6.1 for the supercells and the alignment of the band edges, and our DFT code for the host's permittivities, gap in HSE06 and competing phases, with our own scripts for the search, the relaxations and the size correction", "known_error": "As it's run here, against 10 measured levels of interstitials (all in Si or Ge), this method was 0.08 eV off on average, or 7% of the gap (18% at worst), where guessing mid-gap is 27% off. Any that it didn't find in the gap (2) count as at its edge. That passed our mark. The tests of the method as it's run here weren't blind: the calculation, and our rules for which values count, were refined after results on those cases had been seen, though nothing was fitted to them. Formation energies were checked only for 8 interstitial 3d metals in Si, and were 0.43 eV (16%) from measured ones on average, and mostly too low.", "formation_energies": "They are VASP's, all lowered by 0.17 eV, which is our DFT code's difference from it on single points at a charge of +2, each with its own elements. That is because VASP's PAW files here are lighter. For these runs in our DFT code, VASP's structures were stretched evenly by 0.67% in length, to its own lattice for this crystal. At a charge of −1 the shifted energy still lies about 0.17 eV above our DFT code's."}, "values": {"host_band_gap_in_HSE06_eV": 5.45, "stable_charges": [4, 3, 2, 1, 0, -1], "transition_levels": [{"charges": "+4/+3", "above_valence_band_eV": 1.41, "below_conduction_band_eV": 4.05}, {"charges": "+3/+2", "above_valence_band_eV": 1.95, "below_conduction_band_eV": 3.5}, {"charges": "+2/+1", "above_valence_band_eV": 3.92, "below_conduction_band_eV": 1.53}, {"charges": "+1/0", "above_valence_band_eV": 4.66, "below_conduction_band_eV": 0.8}, {"charges": "0/-1", "above_valence_band_eV": 4.94, "below_conduction_band_eV": 0.51}], "formation_energy_with_fermi_level_at_valence_band_top_eV": {"+5": -6.61, "+4": -7.55, "+3": -6.14, "+2": -4.19, "+1": -0.27, "0": 4.39, "-1": 9.33, "-2": 14.87, "-3": 20.85}, "formation_energy_with_fermi_level_in_mid_gap_eV": 1.26, "growth_for_these_energies": {"favours_the_defect": "most", "chemical_potentials_from_elements_at_0_K_eV": {"Mn": 0.0}, "in_equilibrium_with": ["elemental Mn"]}, "unpaired_electrons": {"+4": 3, "+3": 4, "+2": 5, "+1": 4, "0": 3, "-1": 2}, "capture_of_a_carrier": {"charge_before": 3, "captures": "electron", "zero_phonon_line_eV": 3.5, "relaxation_energy_eV": 1.77, "mean_phonon_energy_meV": null, "huang_rhys_factor": null, "classical_barrier_to_nonradiative_capture_eV": null, "emission_peak_if_radiative_eV": 1.73, "emission_width_at_300_K_eV": null}}, "bader_charges": {"method": "Bader's partition of r²SCAN's density in our DFT code, on VASP's structures and spins, in units of e. They are usually much smaller than formal charges. For these runs in our DFT code, VASP's structures were stretched evenly by 0.67% in length, to its own lattice for this crystal.", "by_the_cell's_charge": {"+4": {"guest": 1.85, "nearest_neighbours": [{"element": "O", "count": 6, "mean_charge": -1.3, "in_the_perfect_crystal": -1.44}]}, "+3": {"guest": 1.62, "nearest_neighbours": [{"element": "O", "count": 6, "mean_charge": -1.37, "in_the_perfect_crystal": -1.44}]}, "+2": {"guest": 1.31, "nearest_neighbours": [{"element": "O", "count": 4, "mean_charge": -1.42, "in_the_perfect_crystal": -1.44}]}, "+1": {"guest": 0.76, "nearest_neighbours": [{"element": "O", "count": 3, "mean_charge": -1.41, "in_the_perfect_crystal": -1.44}]}, "0": {"guest": 0.32, "nearest_neighbours": [{"element": "O", "count": 2, "mean_charge": -1.39, "in_the_perfect_crystal": -1.44}]}, "−1": {"guest": -0.05, "nearest_neighbours": [{"element": "O", "count": 2, "mean_charge": -1.39, "in_the_perfect_crystal": -1.44}]}}}, "second_code": {"method": "Our DFT code repeated the stable states in r²SCAN as single points on VASP's structures and spins, with its own PAW files and its own energies of the elements. It then searched each for a lower electronic state, with the spin free and the atoms held. The structures, the band edges, any change in a larger supercell and any hydrogen-like estimate are taken from the first calculation, so those aren't checked. For these runs in our DFT code, VASP's structures were stretched evenly by 0.67% in length, to its own lattice for this crystal.", "levels_above_valence_band": {"(+4/+3)": {"VASP_eV": 1.41, "dft_eV": 1.44, "difference_as_percent_of_the_gap": 0.6}, "(+3/+2)": {"VASP_eV": 1.95, "dft_eV": 1.95, "difference_as_percent_of_the_gap": -0.1}, "(+2/+1)": {"VASP_eV": 3.92, "dft_eV": 3.87, "difference_as_percent_of_the_gap": -1.0}, "(+1/0)": {"VASP_eV": 4.66, "dft_eV": 4.59, "difference_as_percent_of_the_gap": -1.2}, "(0/−1)": {"VASP_eV": 4.94, "dft_eV": 4.89, "difference_as_percent_of_the_gap": -1.0}}, "formation_energy_from_the_elements_in_mid_gap": {"dft_eV": 1.26, "difference_as_percent": -11.8}, "search_by_charge": {"+4": "It found no state more than 0.05 eV lower.", "+3": "It found no state more than 0.05 eV lower.", "+2": "It found no state more than 0.05 eV lower.", "+1": "It found no state more than 0.05 eV lower.", "0": "It found no state more than 0.05 eV lower.", "−1": "It found no state more than 0.05 eV lower."}}}, "HSE06": {"method": {"name": "HSE06 supercell at one k-point, with the atoms relaxed from where r²SCAN left them after a search in PBEsol, and also from where the other hybrid did, and corrected for its size, with r²SCAN's changes of energy in a larger supercell of 160 atoms", "program": "Our DFT code, after the semilocal runs in VASP 6.6.1, with our own scripts for the search, the relaxations and the size correction", "known_error": "As it's run here, against 9 measured levels of interstitials (all in Si or Ge), this method was 0.13 eV off on average, or 12% of the gap (28% at worst), where guessing mid-gap is 26% off. Any that it didn't find in the gap (2) count as at its edge. That missed our pass mark, since it lacked over a fifth of the levels. It gave no value for 1 more. The tests of the method as it's run here weren't blind: the calculation, and our rules for which values count, were refined after results on those cases had been seen, though nothing was fitted to them."}, "values": {"host_band_gap_eV": 5.46, "stable_charges": [4, 3, 2, 1, 0, -1], "transition_levels": [{"charges": "+4/+3", "above_valence_band_eV": 0.94, "below_conduction_band_eV": 4.53}, {"charges": "+3/+2", "above_valence_band_eV": 1.65, "below_conduction_band_eV": 3.81}, {"charges": "+2/+1", "above_valence_band_eV": 4.14, "below_conduction_band_eV": 1.32}, {"charges": "+1/0", "above_valence_band_eV": 4.9, "below_conduction_band_eV": 0.56}, {"charges": "0/-1", "above_valence_band_eV": 5.05, "below_conduction_band_eV": 0.41}], "capture_of_a_carrier": {"charge_before": 3, "captures": "electron", "zero_phonon_line_eV": 3.81, "relaxation_energy_eV": 1.87, "mean_phonon_energy_meV": null, "huang_rhys_factor": null, "classical_barrier_to_nonradiative_capture_eV": null, "emission_peak_if_radiative_eV": 1.94, "emission_width_at_300_K_eV": 0.87}}}, "DD-RSH-CAM": {"method": {"name": "DD-RSH-CAM supercell at one k-point, with the atoms relaxed from where r²SCAN left them after a search in PBEsol, and also from where the other hybrid did, and corrected for its size, with r²SCAN's changes of energy in a larger supercell of 160 atoms", "program": "Our DFT code, after the semilocal runs in VASP 6.6.1, with our own scripts for the search, the relaxations and the size correction", "known_error": "As it's run here, against 9 measured levels of interstitials (all in Si or Ge), this method was 0.23 eV off on average, or 20% of the gap (54% at worst), and mostly too high, where guessing mid-gap is 26% off. Any that it didn't find in the gap (2) count as at its edge. That missed our pass mark, since it lacked over a fifth of the levels. It gave no value for 1 more. The tests of the method as it's run here weren't blind: the calculation, and our rules for which values count, were refined after results on those cases had been seen, though nothing was fitted to them."}, "values": {"host_band_gap_eV": 6.73, "stable_charges": [4, 3, 2, 1, 0, -2], "further_charges_may_be_stable": true, "transition_levels": [{"charges": "+4/+3", "above_valence_band_eV": 1.16, "below_conduction_band_eV": 5.57}, {"charges": "+3/+2", "above_valence_band_eV": 2.14, "below_conduction_band_eV": 4.59}, {"charges": "+2/+1", "above_valence_band_eV": 5.65, "below_conduction_band_eV": 1.08}, {"charges": "+1/0", "above_valence_band_eV": 6.06, "below_conduction_band_eV": 0.66}, {"charges": "0/-2", "above_valence_band_eV": 6.51, "below_conduction_band_eV": 0.22}], "capture_of_a_carrier": {"charge_before": 3, "captures": "electron", "zero_phonon_line_eV": 4.59, "relaxation_energy_eV": 2.05, "mean_phonon_energy_meV": null, "huang_rhys_factor": null, "classical_barrier_to_nonradiative_capture_eV": null, "emission_peak_if_radiative_eV": 2.53, "emission_width_at_300_K_eV": 0.94}}}}, "formation_energy_from_the_elements_in_mid_gap": {"about": "The guest comes from its element at 0 K, and any atom that it replaces returns to its own, so no compound limits their chemical potentials. The Fermi level is in the middle of HSE06's gap, and each method has its own lowest charge there. The elements have r²SCAN's structures and magnetic orders in each method, but for weak moments and moves worth under 0.05 eV, and any change that r²SCAN found in a larger supercell is added in each. Unless it's noted otherwise, the r²SCAN and rev-vdW-DF2 values are VASP's, shifted by our DFT code's difference from it on single points in r²SCAN. The HSE06 value comes from the same code and supercells as its levels, with no dispersion forces. The rev-vdW-DF2 value comes from single points in VASP on r²SCAN's structures and spins, at each charge within 0.5 eV of the lowest in r²SCAN. HSE06's and rev-vdW-DF2's formation energies haven't been checked against measurements.", "r²SCAN": {"program": "VASP, shifted towards our DFT code", "charge": 2, "energy_eV": 1.26}, "HSE06": {"no_value": "It isn't settled in this method."}, "rev-vdW-DF2": {"program": "VASP, shifted towards our DFT code", "charge": 2, "energy_eV": 2.06}, "agreement": {"on_the_sign": "they agree", "spread_eV": 0.8, "spread_as_percent_of_the_mean_size": 48}}, "explaining_quantities": {"about": "These are for the first supercell, and the charges that came out stable, except those whose energy is only an estimate. Each functional relaxes from the last one's structure, and stops once it's predicted to gain under 8 meV more (16 in r²SCAN, after its first step), so distances may be a few hundredths of an Å off its own minimum, or still the last one's. One k-point can split bonds that should be equal, by as much as 6% for a soft centre in a narrow gap, and so a splitting of that size doesn't show a real distortion. A guest's move off its site may be false too. Orbitals are Kohn–Sham ones at the supercell's one k-point, which misses the band edges, and count from that functional's own valence-band top with no correction for the cell's charge, so they aren't transition levels. The nearest atoms needn't all be bonded.", "host_band_edges_on_r²SCAN's_structure_with_the_mean_potentials_aligned": {"r²SCAN": {"valence_band_top_eV": 0.0, "conduction_band_bottom_eV": 4.52}, "HSE06": {"valence_band_top_eV": -0.75, "conduction_band_bottom_eV": 4.7}}, "host_static_permittivity_in_r²SCAN_principal_values": [12.7, 12.7, 12.7], "r²SCAN": {"moments_and_shares": "within VASP's atomic spheres", "by_charge": {"+4": {"nearest_atoms_Å": {"O": [1.94, 1.94, 1.95, 1.95, 1.95, 1.95]}, "largest_move_of_a_host_atom_Å": 0.46, "the_cell's_moment_μB": 3, "moment_on_the_guest_μB": 2.8, "highest_filled_orbital": {"eV": -0.16, "percent_on_the_guest": 0}, "lowest_empty_orbital": {"eV": 2.46, "percent_on_the_guest": 81}}, "+3": {"nearest_atoms_Å": {"O": [1.94, 1.95, 1.95, 1.96, 2.3, 2.36]}, "largest_move_of_a_host_atom_Å": 0.45, "the_cell's_moment_μB": 4, "moment_on_the_guest_μB": 3.59, "highest_filled_orbital": {"eV": 0.86, "percent_on_the_guest": 49}, "lowest_empty_orbital": {"eV": 2.7, "percent_on_the_guest": 61}}, "+2": {"nearest_atoms_Å": {"O": [1.94, 1.94, 2.1, 2.1]}, "largest_move_of_a_host_atom_Å": 0.24, "the_cell's_moment_μB": 5, "moment_on_the_guest_μB": 4.25, "highest_filled_orbital": {"eV": 1.23, "percent_on_the_guest": 60}, "lowest_empty_orbital": {"eV": 4.0, "percent_on_the_guest": 65}}, "+1": {"nearest_atoms_Å": {"O": [1.9, 1.92, 1.95], "Dy": [2.63]}, "largest_move_of_a_host_atom_Å": 0.33, "the_cell's_moment_μB": 4, "moment_on_the_guest_μB": 3.55, "highest_filled_orbital": {"eV": 2.83, "percent_on_the_guest": 71}, "lowest_empty_orbital": {"eV": 4.46, "percent_on_the_guest": 44}}, "0": {"nearest_atoms_Å": {"O": [1.83, 1.83, 2.53], "Dy": [2.5]}, "largest_move_of_a_host_atom_Å": 0.26, "the_cell's_moment_μB": 3, "moment_on_the_guest_μB": 2.78, "highest_filled_orbital": {"eV": 3.28, "percent_on_the_guest": 68}, "lowest_empty_orbital": {"eV": 4.51, "percent_on_the_guest": 29}}, "-1": {"nearest_atoms_Å": {"O": [1.83, 1.83], "Dy": [2.41, 2.83]}, "largest_move_of_a_host_atom_Å": 0.29, "the_cell's_moment_μB": 2, "moment_on_the_guest_μB": 2.65, "highest_filled_orbital": {"eV": 3.74, "percent_on_the_guest": 32}, "lowest_empty_orbital": {"eV": 4.87, "percent_on_the_guest": 9}}}}, "HSE06": {"moments_and_shares": "Hirshfeld's and Voronoi's, in our DFT code", "by_charge": {"+4": {"nearest_atoms_Å": {"O": [1.93, 1.93, 1.93, 1.93, 1.93, 1.94]}, "largest_move_of_a_host_atom_Å": 0.47, "the_cell's_moment_μB": 3, "moment_on_the_guest_μB": 2.82, "highest_filled_orbital": {"eV": -0.16, "percent_on_the_guest": 0}, "lowest_empty_orbital": {"eV": 3.66, "percent_on_the_guest": 50}}, "+3": {"nearest_atoms_Å": {"O": [1.94, 1.94, 1.95, 1.95, 2.29, 2.33]}, "largest_move_of_a_host_atom_Å": 0.45, "the_cell's_moment_μB": 4, "moment_on_the_guest_μB": 3.56, "highest_filled_orbital": {"eV": 0.44, "percent_on_the_guest": 30}, "lowest_empty_orbital": {"eV": 4.03, "percent_on_the_guest": 54}}, "+2": {"nearest_atoms_Å": {"O": [1.94, 1.94, 2.1, 2.1]}, "largest_move_of_a_host_atom_Å": 0.24, "the_cell's_moment_μB": 5, "moment_on_the_guest_μB": 4.26, "highest_filled_orbital": {"eV": 0.8, "percent_on_the_guest": 46}, "lowest_empty_orbital": {"eV": 5.34, "percent_on_the_guest": 35}}, "+1": {"nearest_atoms_Å": {"O": [1.9, 1.92, 1.95], "Dy": [2.64]}, "largest_move_of_a_host_atom_Å": 0.34, "the_cell's_moment_μB": 4, "moment_on_the_guest_μB": 3.55, "highest_filled_orbital": {"eV": 3.16, "percent_on_the_guest": 66}, "lowest_empty_orbital": {"eV": 5.64, "percent_on_the_guest": 18}}, "0": {"nearest_atoms_Å": {"O": [1.83, 1.83, 2.56], "Dy": [2.51]}, "largest_move_of_a_host_atom_Å": 0.27, "the_cell's_moment_μB": 3, "moment_on_the_guest_μB": 2.84, "highest_filled_orbital": {"eV": 3.7, "percent_on_the_guest": 50}, "lowest_empty_orbital": {"eV": 5.56, "percent_on_the_guest": 20}}, "-1": {"nearest_atoms_Å": {"O": [1.83, 1.83], "Dy": [2.44, 2.83]}, "largest_move_of_a_host_atom_Å": 0.31, "the_cell's_moment_μB": 2, "moment_on_the_guest_μB": 2.72, "highest_filled_orbital": {"eV": 4.43, "percent_on_the_guest": 26}, "lowest_empty_orbital": {"eV": 5.92, "percent_on_the_guest": 5}}}}, "DD-RSH-CAM": {"moments_and_shares": "Hirshfeld's and Voronoi's, in our DFT code", "by_charge": {"+4": {"nearest_atoms_Å": {"O": [1.91, 1.91, 1.92, 1.92, 1.92, 1.92]}, "largest_move_of_a_host_atom_Å": 0.49, "the_cell's_moment_μB": 3, "moment_on_the_guest_μB": 3.08, "highest_filled_orbital": {"eV": -0.15, "percent_on_the_guest": 0}, "lowest_empty_orbital": {"eV": 5.17, "percent_on_the_guest": 47}}, "+3": {"nearest_atoms_Å": {"O": [1.93, 1.93, 1.94, 1.94, 2.27, 2.3]}, "largest_move_of_a_host_atom_Å": 0.46, "the_cell's_moment_μB": 4, "moment_on_the_guest_μB": 3.7, "highest_filled_orbital": {"eV": 0.11, "percent_on_the_guest": 15}, "lowest_empty_orbital": {"eV": 5.9, "percent_on_the_guest": 53}}, "+2": {"nearest_atoms_Å": {"O": [1.96, 1.96, 2.09, 2.09]}, "largest_move_of_a_host_atom_Å": 0.24, "the_cell's_moment_μB": 5, "moment_on_the_guest_μB": 4.42, "highest_filled_orbital": {"eV": 0.31, "percent_on_the_guest": 29}, "lowest_empty_orbital": {"eV": 6.93, "percent_on_the_guest": 5}}, "+1": {"nearest_atoms_Å": {"O": [1.96, 1.96, 2.1, 2.38]}, "largest_move_of_a_host_atom_Å": 0.19, "the_cell's_moment_μB": 4, "moment_on_the_guest_μB": 4.2, "highest_filled_orbital": {"eV": 4.45, "percent_on_the_guest": 28}, "lowest_empty_orbital": {"eV": 7.02, "percent_on_the_guest": 3}}, "0": {"nearest_atoms_Å": {"O": [1.93, 1.94, 2.11], "Dy": [2.67]}, "largest_move_of_a_host_atom_Å": 0.25, "the_cell's_moment_μB": 3, "moment_on_the_guest_μB": 3.92, "highest_filled_orbital": {"eV": 4.82, "percent_on_the_guest": 20}, "lowest_empty_orbital": {"eV": 7.07, "percent_on_the_guest": 4}}, "-2": {"nearest_atoms_Å": {"O": [1.83, 1.84, 2.84], "Dy": [2.47]}, "largest_move_of_a_host_atom_Å": 0.32, "the_cell's_moment_μB": 1, "moment_on_the_guest_μB": 3.2, "highest_filled_orbital": {"eV": 4.81, "percent_on_the_guest": 5}, "lowest_empty_orbital": {"eV": 7.09, "percent_on_the_guest": 6}}}}}, "structure": {"host": {"relaxed_in": "r²SCAN", "relaxed_by": "VASP 6.6.1", "cell": {"a": 10.599}, "sites": [["Dy", "8a", 0, 0, 0], ["Dy", "24d", 0.2823, 0, 0.25], ["O", "48e", 0.0986, 0.1412, 0.6295]], "starting_structure": "a calculated one from the Materials Project"}, "defect_in_r²SCAN": {"supercell_vectors_Å": [[0.0, 0.0, -10.599], [0.0, 10.599, 0.0], [10.599, 0.0, 0.0]], "the_16_nearest_atoms_from_the_guest_by_charge_Å": {"+4": [["O", -1.18, 1.31, 0.81], ["O", 1.31, 0.82, 1.18], ["O", -0.82, -1.18, 1.32], ["O", -1.32, -0.83, -1.17], ["O", 0.83, 1.18, -1.32], ["O", 1.18, -1.32, -0.83], ["Dy", 0.03, -0.28, -2.89], ["Dy", 0.28, 2.89, 0.03], ["Dy", -0.02, 0.27, 2.89], ["Dy", 2.89, 0.02, -0.27], ["Dy", -0.27, -2.89, -0.02], ["Dy", -2.89, -0.03, 0.28], ["O", -3.77, 1.14, -1.31], ["O", -1.31, 3.77, -1.14], ["O", -1.13, 1.31, -3.77], ["O", 3.77, -1.14, 1.32]], "+3": [["O", -1.29, 0.85, 1.18], ["O", -0.85, 1.15, -1.32], ["O", 0.87, -1.13, 1.34], ["O", 1.32, -0.85, -1.17], ["O", -1.32, -1.54, -1.08], ["O", 1.34, 1.58, 1.12], ["Dy", 0.26, -2.84, -0.05], ["Dy", -2.84, -0.03, -0.33], ["Dy", -0.25, 2.86, 0.07], ["Dy", 2.85, 0.06, 0.35], ["Dy", -0.04, -0.31, -2.88], ["Dy", 0.06, 0.33, 2.89], ["O", -3.73, -1.14, 1.3], ["O", -1.13, -1.29, 3.75], ["O", 1.14, 1.31, -3.73], ["O", 3.75, 1.16, -1.28]], "+2": [["O", 1.18, -1.04, -1.13], ["O", 1.18, 1.04, 1.14], ["O", -1.08, 1.34, -1.2], ["O", -1.08, -1.34, 1.21], ["Dy", -2.7, 0.0, 0.0], ["O", -1.71, -1.39, -1.56], ["O", -1.71, 1.39, 1.57], ["Dy", -0.23, -2.83, -0.37], ["Dy", -0.23, 2.83, 0.37], ["Dy", -0.26, -0.08, -2.86], ["Dy", -0.26, 0.08, 2.86], ["Dy", 2.96, 0.0, 0.0], ["O", 0.83, -3.83, 1.28], ["O", 0.83, 3.83, -1.28], ["O", 1.28, 1.34, -3.7], ["O", 1.28, -1.33, 3.7]], "+1": [["O", -1.52, -0.68, 0.92], ["O", 0.6, 1.59, 0.9], ["O", 1.02, -0.84, -1.43], ["Dy", -0.54, -2.51, -0.57], ["Dy", 2.45, 0.85, -0.53], ["Dy", -0.42, 0.42, 2.7], ["Dy", -0.47, 0.47, -2.84], ["O", -1.81, -1.18, -1.97], ["O", 0.98, 2.03, -1.98], ["O", -1.98, 1.76, -1.57], ["Dy", -3.14, 0.13, -0.52], ["Dy", -0.43, 3.14, -0.54], ["O", 3.44, -0.81, 0.52], ["O", 0.89, -3.33, 0.99], ["O", 0.94, -1.2, 3.41], ["Dy", 2.5, -2.17, 2.11]], "0": [["O", -1.15, 0.6, -1.29], ["O", 1.35, 0.59, 1.1], ["Dy", 0.1, 2.49, -0.11], ["O", -1.15, -1.78, 1.37], ["Dy", -2.67, -0.81, -0.14], ["Dy", 0.46, -0.81, 2.68], ["O", 1.43, -1.89, -1.7], ["Dy", 2.8, -0.8, -0.13], ["Dy", -0.19, -0.8, -2.84], ["Dy", 0.12, -3.05, -0.13], ["O", -1.51, -2.27, -1.51], ["O", 1.74, -2.28, 1.28], ["O", -1.53, 3.15, 1.27], ["O", 1.76, 3.1, -1.5], ["O", -3.62, 0.73, 1.24], ["O", -1.16, 0.27, 3.73]], "-1": [["O", 0.42, -1.22, -1.3], ["O", 0.43, 1.21, 1.3], ["Dy", 2.41, 0.0, 0.01], ["Dy", -0.89, 0.05, -2.69], ["Dy", -0.88, -0.06, 2.69], ["O", -2.0, 1.59, -1.31], ["O", -2.0, -1.59, 1.32], ["Dy", -0.9, 2.72, 0.3], ["Dy", -0.91, -2.72, -0.29], ["Dy", -3.14, 0.0, 0.0], ["O", -2.4, 1.38, 1.64], ["O", -2.4, -1.38, -1.63], ["O", 3.08, 1.39, -1.69], ["O", 3.08, -1.4, 1.69], ["O", 3.41, -1.54, -1.3], ["O", 3.41, 1.53, 1.31]]}}}, "notes": {"on all the methods": ["Charges from +5 to −3 were calculated, in a supercell of 80 atoms whose images lie 10.6 Å apart. There, at one mean-value k-point, away from Γ, VASP relaxed 318 defect structures with PBEsol, and then, with r²SCAN, the best at each charge that the defect held. A relaxation stops, often at its first step in the second functional, once it is predicted to gain under 4 meV more in the first or 8 meV in the second (16 after its first step), and that gain is counted. One that runs out of steps may have up to 50 meV left. The size correction (after Kumagai and Oba) uses a static permittivity of 12.7. Of the structures in PBEsol, 216 began from random places, at charges of +5, +4, +3, +2, +1, 0, −1, −2 and −3, and four of these came to no usable end. An earlier best structure at each such charge was also relaxed further in PBEsol, towards a tolerance of 0.2 meV. Where PBEsol left other forms near the best there, the lowest few were relaxed in r²SCAN too. Last, eight in PBEsol began from the best structure of a nearby charge. That stage, with its finds carried to nearby charges, lowered the first supercell's own state by 0.80 eV at +4, 0.24 eV at +3, 0.21 eV at +1, 0.39 eV at 0, 0.17 eV at −2 and 0.22 eV at −3. Since the first supercell's size can decide between close structures, one more of them, at a charge of 0, was relaxed in r²SCAN in a larger one too. No clearly lower state came of that.", "Only its likeliest places and some random ones were calculated, so a lower one may have been missed.", "A guest that takes a host atom's site, and leaves that atom between the others, can count as this defect too, but the search often misses such forms. The values aren't compared with those of the two as separate defects, which may cost less.", "Only the nearest neighbours are listed, so longer bonds may be left out.", "Every value leaves out spin–orbit coupling, which in r²SCAN narrows the host's gap by 0.02 eV (0%).", "The host was relaxed with its symmetry kept. On a coarser k-mesh that both codes took, VASP's gap with the supercell's PAW files differs from our DFT code's in HSE06 by +0.041 eV (+0.7%), and in DD-RSH-CAM by +0.044 eV (+0.7%). The conduction-band bottom is set by our DFT code's gap, so depths below it from VASP's cells would change by as much against VASP's own.", "DD-RSH-CAM's share of exact exchange comes from the electronic permittivity in r²SCAN, and wasn't made self-consistent. Fitted to the screening in the random-phase approximation on r²SCAN's bands, its inverse range is 1.41 Å⁻¹.", "The search can still miss a lower structure. In 91 settled defects of a random sample, twelve further random starting structures at each charge that they held lowered the least energy at some Fermi level by over 0.1 eV in 11, in r²SCAN's first supercell. The median of those falls was 0.4 eV (17% of the gap), and the largest 1.9 eV. Counting unstable charges too, 27 of 424 states fell by over 0.1 eV. This record's search had one more round than was tested there, and how often that still misses a structure wasn't measured.", "Our DFT code ran the hybrids, and any G₀W₀, on VASP's lattice, where its own r²SCAN has this crystal under a pressure of 3.3 GPa. ", "At a charge of +3, +1, 0, −2 and −3, the search's last stage replaced its earlier state, for a gain of under 0.5 eV. That earlier state could still be the lower in a larger supercell or a hybrid.", "To scale any error here, 0.1 eV is 1.8% of this crystal's gap in HSE06. The tests and other runs of ours that the methods' notes cite mostly used earlier builds of the programs."], "on r²SCAN": ["Aligned by the mean electrostatic potential, HSE06's valence-band top lies 0.75 eV below r²SCAN's, and its conduction-band bottom 0.18 eV above r²SCAN's, whose gap is 4.52 eV with the supercell's settings. The 4f electrons of Dy are held in the core, so any band edge, level or trapping that they would bring is left out. Unless it is said below, a deep level stays put while those edges move, so its depth changes by that edge's shift.", "With r²SCAN, VASP also relaxed the states that are stable or nearly so in a larger supercell, of 160 atoms whose images lie 15.0 Å apart, and corrected them likewise. That changed their energies by +0.19 eV at +4, +0.09 eV at +3, +0.01 eV at +2, +0.01 eV at +1, −0.05 eV at 0, −0.05 eV at −1, −0.03 eV at −2 and +0.33 eV at −3. The results include those changes, while the structures and the relaxation that follows a capture are the first cell's. Any other charge takes the change of the nearest one that was repeated. Counting from the valence-band top, the first cell alone gave (+4/+3) at 1.50 eV; (+3/+2) at 2.03 eV; (+2/+1) at 3.92 eV; (+1/0) at 4.72 eV; (0/−1) at 4.94 eV.", "At a charge of +3, with four unpaired electrons and 93% of the atoms' spin on one Mn, it has 6 O at 1.94 to 2.36 Å. At a charge of +2, with five unpaired electrons and 90% of the atoms' spin on one Mn, it has 4 O at 1.94 to 2.10 Å. At a charge of +4, with three unpaired electrons and 96% of the atoms' spin on one Mn, it has 6 O at 1.95 Å. At a charge of +1, with four unpaired electrons and 89% of the atoms' spin on one Mn, it has 3 O at 1.90 to 1.95 Å. At a charge of 0, with three unpaired electrons and 92% of the atoms' spin on one Mn, it has 2 O at 1.83 Å.", "At a charge of +3 the defect can capture an electron from the conduction-band bottom, which frees 3.50 eV. The atoms then rearrange, by 28.6 amu^½ Å in mass-weighted distance, and give 1.77 eV to phonons, so the emission peaks at 1.73 eV. Of that relaxation, 0.23 eV is the correction for the cell's size, mostly for the ions' polarisation beyond it. The motion and its forces are only those within the cell. An atom moves by 1.5 Å or more, even to the nearest copy of the final structure. Any error in HSE06's gap passes into these energies. So this capture's relaxation probably includes a step from one well to another, which one pair of parabolas doesn't describe, and no phonon energy, Huang–Rhys factor, barrier or width is given. This isn't the light of a transition within Mn's own d or f shells, which wasn't calculated. In our tests of an earlier version of this method in GaN, emission peaks were 0.15 to 0.9 eV too low, or 4 to 26% of its gap.", "Where Mn has a partly filled d or f shell, its levels are less sure, since r²SCAN misplaces such a shell.", "With the Fermi level less than 2.10 eV above the valence-band top its energy is below zero, so it would form until it had pushed the Fermi level back.", "The size correction reaches 4.1 eV in the first supercell, so the energy at a charge of +5, +4 and +3 is less sure. Its structure at a charge of −1 isn't described here, and may differ by bonds that are broken or made. HSE06 often makes so wide a gap too narrow, by a few tenths of an eV or, in the widest, by over 2 eV, so levels may lie further from one edge or both than is given, and one just inside the true gap may be missed. The edges' error also passes into the formation energies of charged states, and of those with a shallow or localised carrier.", "The chemical potentials rest on energies at 0 K in r²SCAN, by our DFT code, of the elements, the host and any competing phases, each relaxed within its symmetry and searched for lower magnetic states in small cells. Those phases were picked from lists of known and predicted crystals by earlier calculations and learned potentials' estimates, so one may have been missed. Unmeasured cells that seem to be only the host with a little of the guest weren't counted.", "In our DFT code's runs too the 4f electrons of Dy were held in the core, which can put a potential that is counted from the metal some tenths of an eV off."], "on HSE06": ["Our DFT code then relaxed the perfect cell and 14 of the defect's structures in HSE06, on the same lattice. The perfect cell's atoms hardly moved. The valence-band top and the gap of 5.46 eV are HSE06's by our DFT code for the crystal's own cell, whose atoms were relaxed likewise, but on a k-mesh and with its symmetry kept. That widened the gap by 0.01 eV. The 4f electrons of Dy are held in the core, so any band edge, level or trapping that they would bring is left out.", "At each structure's end our DFT code searched for a lower electronic state, with the net spin free. The atoms were held in that search, so it can miss a state that is lower only once they have moved. For the states that count it found none more than 0.03 eV lower.", "At a charge of +1 the defect was also relaxed from the structure and spin that it has in DD-RSH-CAM, which gave no clearly lower state that it holds tightly. At a charge of 0 the defect was also relaxed from the structure and spin that it has in DD-RSH-CAM, which gave no clearly lower state that it holds tightly.", "With r²SCAN, VASP also relaxed the states that are stable or nearly so in a larger supercell, of 160 atoms whose images lie 15.0 Å apart, and corrected them likewise. That changed their energies by +0.19 eV at +4, +0.09 eV at +3, +0.01 eV at +2, +0.01 eV at +1, −0.05 eV at 0, −0.05 eV at −1, −0.03 eV at −2 and +0.33 eV at −3. HSE06 wasn't run in that cell, and its energies at those charges are given the same changes. Any other charge takes the change of the nearest one that was repeated.", "As the Fermi level rises through the gap, the defect's charge goes from +4 to +3, then +2, then +1, then 0, then −1. (+4/+3) lies 0.94 eV above the valence-band top and 4.53 eV below the conduction-band bottom. (+3/+2) lies 1.65 eV above the valence-band top and 3.81 eV below the conduction-band bottom. (+2/+1) lies 4.14 eV above the valence-band top and 1.32 eV below the conduction-band bottom. (+1/0) lies 4.90 eV above the valence-band top and 0.56 eV below the conduction-band bottom. (0/−1) lies 5.05 eV above the valence-band top and 0.41 eV below the conduction-band bottom.", "Counting from the valence-band top, the study from r²SCAN's energies, in HSE06's gap of 5.45 eV on r²SCAN's structure, has (+4/+3) at 1.41 eV; (+3/+2) at 1.95 eV; (+2/+1) at 3.92 eV; (+1/0) at 4.65 eV; (0/−1) at 4.94 eV.", "At a charge of +3, with four unpaired electrons and 89% of the atoms' spin on one Mn, it has 6 O at 1.94 to 2.33 Å. At a charge of +4, with three unpaired electrons and 94% of the atoms' spin on one Mn, it has 6 O at 1.93 Å. At a charge of +2, with five unpaired electrons and 85% of the atoms' spin on one Mn, it has 4 O at 1.94 to 2.10 Å. At a charge of +1, with four unpaired electrons and 86% of the atoms' spin on one Mn, it has 3 O at 1.90 to 1.95 Å. At a charge of 0, with three unpaired electrons and 90% of the atoms' spin on one Mn, it has 2 O at 1.83 Å.", "The defect's own relaxation in HSE06 gained 0.07 eV at +5, 0.02 eV at +4, 0.02 eV at +3, 0.02 eV at +2, 0.01 eV at +1, 0.01 eV at 0, 0.01 eV at −1, 0.01 eV at −2 and 0.02 eV at −3.", "At a charge of +3 the defect can capture an electron from the conduction-band bottom, which frees 3.81 eV. The atoms then rearrange, by 28.7 amu^½ Å in mass-weighted distance, and give 1.87 eV to phonons, so the emission peaks at 1.94 eV. Of that relaxation, 0.23 eV is the correction for the cell's size, mostly for the ions' polarisation beyond it. The motion and its forces are only those within the cell. An atom moves by 1.5 Å or more, even to the nearest copy of the final structure. Any error in HSE06's gap passes into these energies. One pair of parabolas doesn't describe so long a move, so the phonons' energy, the Huang–Rhys factor and the barrier can't be trusted. This isn't the light of a transition within Mn's own d or f shells, which wasn't calculated. This hybrid's light, as it's calculated here, wasn't checked against measurement.", "Where Mn has a partly filled d or f shell, its levels are less sure, since its starting structures and spins come from semilocal functionals, and a hybrid too can misplace such a shell.", "The charge 0 is stable by only 0.07 eV, which is within this method's error, so it may not be stable at all. HSE06 often makes so wide a gap too narrow, by a few tenths of an eV or, in the widest, by over 2 eV, so levels may lie further from one edge or both than is given, and one just inside the true gap may be missed."], "on DD-RSH-CAM": ["Our DFT code then relaxed the perfect cell and 15 of the defect's structures in DD-RSH-CAM, on the same lattice. The perfect cell's atoms hardly moved. The valence-band top and the gap of 6.73 eV are DD-RSH-CAM's by our DFT code for the crystal's own cell, whose atoms were relaxed likewise, but on a k-mesh and with its symmetry kept. That narrowed the gap by 0.01 eV. The 4f electrons of Dy are held in the core, so any band edge, level or trapping that they would bring is left out. DD-RSH-CAM's share of exact exchange falls from 100% at short range to 25% at long range, which is the inverse of the crystal's electronic permittivity, and is half way between at 0.3 Å.", "At each structure's end our DFT code searched for a lower electronic state, with the net spin free. The atoms were held in that search, so it can miss a state that is lower only once they have moved. For the states that count it found none more than 0.03 eV lower.", "At a charge of +1 the defect was also relaxed from the structure and spin that it has in HSE06, which gave no clearly lower state that it holds tightly. At a charge of 0 the defect was also relaxed from the structure and spin that it has in HSE06, which gave no clearly lower state that it holds tightly.", "With r²SCAN, VASP also relaxed the states that are stable or nearly so in a larger supercell, of 160 atoms whose images lie 15.0 Å apart, and corrected them likewise. That changed their energies by +0.19 eV at +4, +0.09 eV at +3, +0.01 eV at +2, +0.01 eV at +1, −0.05 eV at 0, −0.05 eV at −1, −0.03 eV at −2 and +0.33 eV at −3. DD-RSH-CAM wasn't run in that cell, and its energies at those charges are given the same changes. Any other charge takes the change of the nearest one that was repeated.", "As the Fermi level rises through the gap, the defect's charge goes from +4 to +3, then +2, then +1, then 0, then −2. (+4/+3) lies 1.16 eV above the valence-band top and 5.57 eV below the conduction-band bottom. (+3/+2) lies 2.14 eV above the valence-band top and 4.59 eV below the conduction-band bottom. (+2/+1) lies 5.65 eV above the valence-band top and 1.08 eV below the conduction-band bottom. (+1/0) lies 6.06 eV above the valence-band top and 0.66 eV below the conduction-band bottom. (0/−2) lies 6.51 eV above the valence-band top and 0.22 eV below the conduction-band bottom. It takes more than one electron at once, but there the charge −1 lies 0.07 eV higher, so near that a negative U isn't shown.", "Counting from the valence-band top, the study from r²SCAN's energies, in HSE06's gap of 5.5 eV, has (+4/+3) at 1.41 eV; (+3/+2) at 1.95 eV; (+2/+1) at 3.92 eV; (+1/0) at 4.65 eV; (0/−1) at 4.94 eV. That puts (+4/+3) 4.05 eV, (+3/+2) 3.50 eV, (+2/+1) 1.53 eV, (+1/0) 0.80 eV and (0/−1) 0.51 eV below HSE06's conduction-band bottom.", "At a charge of +3, with four unpaired electrons and 92% of the atoms' spin on one Mn, it has 6 O at 1.93 to 2.30 Å. At a charge of +4, with three unpaired electrons and 93% of the atoms' spin on one Mn, it has 6 O at 1.92 Å. At a charge of +2, with five unpaired electrons and 88% of the atoms' spin on one Mn, it has 4 O at 1.96 to 2.09 Å. At a charge of +1, with four unpaired electrons and 86% of the atoms' spin on one Mn, it has 4 O at 1.96 to 2.38 Å. At a charge of 0, with three unpaired electrons and 79% of the atoms' spin on one Mn, it has 3 O at 1.93 to 2.11 Å.", "The defect's own relaxation in DD-RSH-CAM gained 0.68 eV at +5, 0.05 eV at +4, 0.04 eV at +3, 0.03 eV at +2, 0.16 eV at +1, 0.56 eV at 0, 0.04 eV at −1, 0.04 eV at −2 and 0.04 eV at −3.", "At a charge of +3 the defect can capture an electron from the conduction-band bottom, which frees 4.59 eV. The atoms then rearrange, by 28.9 amu^½ Å in mass-weighted distance, and give 2.05 eV to phonons, so the emission peaks at 2.53 eV. Of that relaxation, 0.23 eV is the correction for the cell's size, mostly for the ions' polarisation beyond it. The motion and its forces are only those within the cell. An atom moves by 1.5 Å or more, even to the nearest copy of the final structure. Any error in DD-RSH-CAM's gap passes into these energies. One pair of parabolas doesn't describe so long a move, so the phonons' energy, the Huang–Rhys factor and the barrier can't be trusted. This isn't the light of a transition within Mn's own d or f shells, which wasn't calculated. This hybrid's light, as it's calculated here, wasn't checked against measurement.", "Where Mn has a partly filled d or f shell, its levels are less sure, since its starting structures and spins come from semilocal functionals, and a hybrid too can misplace such a shell. That near the conduction-band bottom, and at so high a charge, (0/−2) may not lie in the gap at all, given the error of the correction for the cell's size.", "In our tests on oxides of Zn, Cd or main-group metals, DD-RSH-CAM's gap was usually wider than the measured one, in nine of them by 0.7 eV on average. So this gap may be too wide, and levels may lie nearer one edge or both than is given."]}, "run_times": ["HSE06 single point, with a search for lower states, in our DFT code, 2 runs (80 to 81 atoms): 390 to 534 s each on 8 vCPUs (AMD EPYC).", "HSE06 relaxation, with a search for lower states, in our DFT code, 16 runs (80 to 81 atoms): 262 to 3,495 s each on 8 vCPUs (AMD EPYC, Intel Xeon).", "HSE06 band edges of the host in our DFT code (40 atoms): 62 s on 16 vCPUs (AMD EPYC).", "HSE06 relaxation of the host's own cell in our DFT code (40 atoms): 125 s on 8 vCPUs (AMD EPYC).", "HSE06 band edges of the host in our DFT code (40 atoms): 200 s on 8 vCPUs (Intel Xeon).", "DD-RSH-CAM single point, with a search for lower states, in our DFT code, 2 runs (80 to 81 atoms): 574 to 763 s each on 8 vCPUs (AMD EPYC).", "DD-RSH-CAM relaxation, with a search for lower states, in our DFT code, 17 runs (80 to 81 atoms): 232 to 7,704 s each on 8 vCPUs (AMD EPYC, Intel Xeon).", "DD-RSH-CAM band edges of the host in our DFT code (40 atoms): 78 s on 16 vCPUs (AMD EPYC).", "DD-RSH-CAM relaxation of the host's own cell in our DFT code (40 atoms): 244 s on 8 vCPUs (AMD EPYC).", "DD-RSH-CAM band edges of the host in our DFT code (40 atoms): 572 s on 8 vCPUs (Intel Xeon).", "HSE06 single point of a reference in our DFT code (29 atoms): 1,838 s on 8 vCPUs (AMD EPYC).", "r²SCAN single point, with a search for lower states, in our DFT code, 7 runs (80 to 81 atoms): 59 to 165 s each on 8 vCPUs (AMD EPYC).", "r²SCAN single point of a reference in our DFT code (29 atoms): 104 s on 8 vCPUs (AMD EPYC)."]}